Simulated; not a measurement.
{"formula": "In4Sn3O12", "space_group": "P1", "property": "surface energy and band edges", "of": {"face": "(0 1 0)", "terminations": ["2 O, with 2 Sn at 0.36 Å beneath it as cut", "O, with O at 0.12 Å and InSn at 0.25 Å beneath it as cut"]}, "method": {"name": "r²SCAN on a slab", "program": "dft"}, "notes": ["The slab's two sides differ, so its energy and stress are their means, and any pair of numbers is in the order of the terminations.", "The slab is bare and stoichiometric. A learned potential (PET-OMat) chose its cut.", "The values leave out spin–orbit coupling.", "The remaining notes are on the crystal's structure and ground state.", "The gap of an oxide of Zn, Cd, In or tetravalent Sn in r²SCAN is often half the real one."], "caution": "Some of these results are doubtful; see the notes after them.", "structure": {"cell": {"a": 6.214, "b": 6.28, "c": 12.418, "alpha": 99.69, "beta": 99.26, "gamma": 99.4}, "sites": [["In", "1a", 0, 0, 0], ["In", "1a", 0.0014, 0.0001, 0.5053], ["In", "1a", 0.0874, 0.2599, 0.2806], ["In", "1a", 0.2528, 0.5538, 0.0445], ["In", "1a", 0.5366, 0.1795, 0.6495], ["In", "1a", 0.7051, 0.4706, 0.9129], ["In", "1a", 0.7098, 0.4728, 0.4164], ["In", "1a", 0.79, 0.7312, 0.6952], ["Sn", "1a", 0.0821, 0.2639, 0.7804], ["Sn", "1a", 0.2546, 0.5438, 0.5466], ["Sn", "1a", 0.3961, 0.8681, 0.8461], ["Sn", "1a", 0.3989, 0.8659, 0.3477], ["Sn", "1a", 0.5314, 0.1893, 0.147], ["Sn", "1a", 0.7909, 0.7311, 0.1917], ["O", "1a", 0.0806, 0.9118, 0.2917], ["O", "1a", 0.0861, 0.9382, 0.8072], ["O", "1a", 0.2168, 0.2991, 0.6443], ["O", "1a", 0.2191, 0.2773, 0.1373], ["O", "1a", 0.2939, 0.5526, 0.8727], ["O", "1a", 0.2999, 0.5591, 0.3832], ["O", "1a", 0.3417, 0.9788, 0.5006], ["O", "1a", 0.3511, 0.9564, 0.01], ["O", "1a", 0.4379, 0.7722, 0.684], ["O", "1a", 0.4612, 0.7522, 0.1928], ["O", "1a", 0.4808, 0.1815, 0.8179], ["O", "1a", 0.4924, 0.1754, 0.3099], ["O", "1a", 0.5633, 0.452, 0.5561], ["O", "1a", 0.5738, 0.4406, 0.0571], ["O", "1a", 0.7076, 0.8056, 0.8861], ["O", "1a", 0.7156, 0.8106, 0.3901], ["O", "1a", 0.7977, 0.0399, 0.1412], ["O", "1a", 0.808, 0.4504, 0.2523], ["O", "1a", 0.8265, 0.0466, 0.6458], ["O", "1a", 0.8275, 0.4453, 0.7567], ["O", "1a", 0.9671, 0.6919, 0.0608], ["O", "1a", 0.9795, 0.2852, 0.9337], ["O", "1a", 0.9858, 0.6834, 0.5573], ["O", "1a", 0.9874, 0.2875, 0.4392]], "relaxed_in": "r²SCAN", "starting_structure": "a calculated one from the Materials Project", "slab": {"atoms": 114, "thickness_A": 18.2, "surface_cell": {"a": 6.21, "b": 12.42, "gamma": 80.7}}}, "values": {"mean_surface_energy_J_per_m2": null, "ionisation_energy_eV": null, "electron_affinity_eV": null}, "ground_state": {"method": "r²SCAN", "program": "dft", "energy_above_hull_meV_per_atom": 39, "magnetic_order": "none"}, "notes_on_the_results": {"notes": ["As cut, the slab has an electric field inside, from a polar cut or from charge that passes between its sides, and it wasn't relaxed. Another termination of this face needn't have one. Such a field tilts a slab's levels, and makes its energy depend on its thickness. So its figures are unreliable, and none is given as a value.", "The cut breaks 10.5 In–O (2.16 to 2.63 Å) and 9.2 Sn–O (2.05 to 2.56 Å) bonds per nm², besides 1.3 In–O (2.65 Å) contacts, for the two new faces together."], "on_the_method": {"known_error": "None applies, since it gives no value."}}, "run_times": {"this_property": ["The learned potential PET-OMat, first guess at the structure, which DFT may not use (38 atoms): 19 s on 4 vCPUs (AMD EPYC).", "The learned potential PET-OMat, screening and relaxations of candidate slabs, 7 runs: from 10 s (at most 128 atoms) to 15 min (at most 128 atoms, 12 faces) on 16 vCPUs, summing to 37 min.", "r²SCAN single point, 32 runs: from 14 s (38 atoms, 32 k-points) to 10 min (152 atoms, 45 k-points, cell with vacuum) on 16 vCPUs (AMD EPYC), summing to 78 min.", "r²SCAN single point (228 atoms, 27 k-points, cell with vacuum): 12 min on 32 vCPUs (AMD EPYC).", "r²SCAN relaxation in a fixed cell, 6 runs (cell with vacuum, 6 steps): from 37 s (76 atoms, 6 k-points) to 4.8 min (228 atoms, 4 k-points) on 16 vCPUs (AMD EPYC), summing to 13 min.", "r²SCAN single point with band energies, 5 runs: from 13 s (38 atoms, 18 k-points, bands at 1 k-point) to 12 min (228 atoms, 10 k-points, bands at 11 k-points, cell with vacuum) on 16 vCPUs (AMD EPYC), summing to 17 min.", "HSE06 single point with band energies (38 atoms, 24 k-points, bands at 2 k-points): 57 s on 32 vCPUs (AMD EPYC).", "HSE06 single point, 3 runs (cell with vacuum): from 46 s (76 atoms, 2 k-points) to 8.6 min (152 atoms, 3 k-points) on 16 vCPUs (AMD EPYC), summing to 10 min.", "Together these used 48 vCPU-hours.", "These runs were for 8 cuts of its faces together."]}}